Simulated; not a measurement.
{"formula": "CrSn(PO4)2", "space_group": "P2_1/m", "property": "surface energy and band edges", "of": {"face": "(1 0 -1)", "termination": "2 O, with O at 0.40 Å beneath it as cut"}, "method": {"name": "r²SCAN+U (U = 1 eV on Cr) on a slab", "program": "dft"}, "notes": ["The cut breaks 6.0 Cr–O (2.46 Å) and 3.0 Sn–O (2.00 Å) bonds per nm², for the two new faces together.", "In the slab, the orbitals that have a U started from the crystal's own filling. The free atoms were slightly shaken. The outer ions' other fillings weren't searched, and one may lie lower.", "The slab is bare and stoichiometric. A learned potential (PET-OMat) chose its cut and starting positions, from which r²SCAN+U relaxed it.", "The values leave out spin–orbit coupling.", "The remaining notes are on the crystal's structure and ground state.", "In our tests on oxides, the gap in r²SCAN with a U missed measured ones by 0.5 eV on average, and was about as often too wide as too narrow.", "r²SCAN+U can choose the wrong magnetic order, or give one to a crystal that really has none."], "caution": "Some of these results are doubtful; see the notes after them.", "structure": {"cell": {"a": 4.934, "b": 6.034, "c": 9.96, "beta": 91.54}, "sites": [["Cr", "2e", 0.0912, 0.25, 0.2181], ["Sn", "2e", 0.4387, 0.25, 0.7174], ["P", "2e", 0.6085, 0.25, 0.4087], ["P", "2e", 0.8823, 0.25, 0.904], ["O", "2e", 0.1834, 0.25, 0.8701], ["O", "2e", 0.3051, 0.25, 0.3895], ["O", "2e", 0.6856, 0.25, 0.5597], ["O", "2e", 0.8532, 0.25, 0.053], ["O", "4f", 0.2741, 0.5554, 0.1687], ["O", "4f", 0.2556, 0.5457, 0.6591]], "relaxed_in": "r²SCAN+U (U = 1 eV on Cr)", "starting_structure": "a calculated one from the Materials Project", "slab": {"atoms": 144, "thickness_A": 13.4, "surface_cell": {"a": 12.07, "b": 12.54, "gamma": 118.8}}}, "values": {"surface_energy_J_per_m2": null, "ionisation_energy_eV": null, "electron_affinity_eV": null}, "ground_state": {"method": "r²SCAN+U", "program": "dft", "energy_above_hull_meV_per_atom": 95, "magnetic_order": "antiferromagnetic"}, "notes_on_the_results": {"notes": ["The slab, or the cell that it's set against, may not have kept the crystal's state of spins and orbitals. So its figures are unreliable, and none is given as a value."], "on_the_method": {"known_error": "None applies, since it gives no value."}}, "run_times": {"this_property": ["The learned potential PET-OMat, first guess at the structure, which DFT may not use (48 atoms): 18 s on 4 vCPUs (AMD EPYC).", "The learned potential PET-OMat, screening and relaxations of candidate slabs, 5 runs: from 8 s (at most 96 atoms) to 18 min (at most 200 atoms, 9 faces) on 16 vCPUs (AMD EPYC), summing to 38 min.", "r²SCAN+U relaxation in a fixed cell, 8 runs (spin-polarised): from 1.8 min (48 atoms, 63 k-points, 6 steps) to 25 min (144 atoms, 4 k-points, cell with vacuum, 14 steps) on 16 vCPUs, summing to 65 min.", "r²SCAN+U single point, 9 runs (spin-polarised): from 33 s (48 atoms, 72 k-points) to 11 min (144 atoms, 9 k-points, cell with vacuum) on 16 vCPUs, summing to 26 min.", "r²SCAN+U single point with band energies, 4 runs (spin-polarised): from 27 s (48 atoms, 45 k-points, bands at 1 k-point) to 13 min (144 atoms, 9 k-points, bands at 14 k-points, cell with vacuum) on 16 vCPUs, summing to 21 min.", "HSE06 single point with band energies (48 atoms, 18 k-points, bands at 2 k-points, spin-polarised): 1.8 min on 32 vCPUs (Intel Xeon).", "HSE06 single point (96 atoms, 4 k-points, spin-polarised, cell with vacuum): 1.9 h on 32 vCPUs (AMD EPYC).", "Together these used 101 vCPU-hours.", "These runs were for 3 cuts of its faces together."]}}